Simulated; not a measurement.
{"property": "adsorption energy", "adsorbate": "O", "adsorbate_name": "oxygen atom", "adsorbate_formula": "O", "surface": "a free monolayer of MoS₂", "series": ["Adsorption of single atoms on a free monolayer of MoS₂, changing the element", "Adsorption of OHx on a free monolayer of MoS₂, changing the number of H", "Adsorption of O on layered materials, changing the material"], "definition": "The energy of the slab with one adsorbate, less those of the relaxed clean slab and the free adsorbate, so that a negative one means binding. It has no zero-point, thermal or spin–orbit term.", "method": "Plane-wave PAW DFT, with a dipole correction and Gaussian smearing of 0.01 eV, extrapolated to none. r²SCAN+rVV10 relaxed the slabs at a cutoff of 570 eV with a shifted 2×2 mesh. rev-vdW-DF2, RPBE-D3, HSE06-D3 and ωB97M-V are self-consistent single points on those structures, at 510 eV (570 for ωB97M-V). D3 is the dftd3 library's, with zero damping for RPBE and Becke–Johnson damping for HSE06. The free adsorbate is in a box, at Γ. The DFT code's cutoffs are the middle of a smooth edge, and its single points have its search for lower electronic states. The slab's runs have no spin, and that with the adsorbate was tested for a magnetic state.", "slab": "The sheet has the bulk crystal's lattice, and one atom is held so that it can't drift. Its cell has 32 S and 16 Mo, and one adsorbate on one side, which is 0.72 per nm².", "search": "The learned potential PET-MAD with D3 and another learned potential proposed poses from 128 starts and 32 further moves. DFT took a few steps in 2 trials, starting with 0 or 2 unpaired electrons, and went on to relax 1. The search didn't look for reactions with the surface or for sites beneath it, which may lie lower. Starts were put in contact, so a barrier may lie between the gas and a structure here.", "known_errors": "Against 9 measured energies of hydrocarbons, N₂ and CO on graphite or graphene, r²SCAN+rVV10 passed our check. It missed them by 0.01 eV on average (3% of their mean), and changes between like cases by 0.02 eV (7%). The other methods' errors in the energies were 6% in rev-vdW-DF2 and 6% in RPBE-D3. None of those adsorbates was a radical or a reactive fragment, so this case counts as unchecked. In 76 adsorptions of molecules on silicon and, less often, its oxide and nitride, mostly weak ones, the mean differences from our values corrected to CCSD(T) were 8% (0.05 eV) for r²SCAN+rVV10, 10% for rev-vdW-DF2, 12% for ωB97M-V, 15% for RPBE-D3 and 17% for HSE06-D3. In 70 random cases, two searches that were at least as thorough as this one differed by over 0.05 eV in five (by up to 1.2 eV, or about 50%), and in a sixth only one of them found a minimum with the molecule whole. So a lower structure is missed in a few per cent or more. In 25 cases, 1.3 to 2 times the area moved the energy by 0.02 eV on average (1%), and 0.19 at most. In 27 cases on nine crystalline faces, a slab half as thick again moved it by 0.01 eV on average (1%) and 0.08 at most, but on rutile TiO₂(110) the thickness moved it by up to 0.3 eV (12%).", "adsorption_energy_eV": {"r²SCAN+rVV10": -3.4, "rev-vdW-DF2": -3.64, "RPBE-D3": -3.4, "HSE06-D3": -3.21, "ωB97M-V": -3.06}, "the_same_from_half_of_O2_eV": {"r²SCAN+rVV10": -0.57, "rev-vdW-DF2": -0.56, "RPBE-D3": -0.5, "HSE06-D3": -0.5, "ωB97M-V": -0.39}, "in_r²SCAN+rVV10": {"geometry": {"about": "A bond here is a distance within 0.4 Å of the sum of two covalent radii, or 0.3 Å with H.", "binding": "It is bonded to 1 S of the surface.", "bonds_to_the_surface": {"adsorbate O to surface S (which had bonds to 3 Mo)": {"ang": [1.47], "bond_index_ICOBI": [1.11]}}, "height_of_its_lowest_O_over_the_outermost_S_ang": 1.37, "largest_move_in_the_slab_but_for_H_ang": {"S": 0.12}, "shortest_distance_to_its_periodic_images_ang": 12.69}, "parts_of_the_energy_eV": {"straining_the_slab": 0.07, "joining_the_two_in_those_shapes": -3.47}, "rVV10's_term_within_the_whole_eV": -0.08, "bader_charges_e": {"net_on_the_adsorbate's_atoms": -1.22, "at_its_closest_bonds_before_and_after": {"surface S (which had bonds to 3 Mo)": [-0.66, 0.56]}}, "shift_of_the_vacuum_level_on_adsorption_eV": 0.28, "moments_muB": {"free_adsorbate": 2.0, "clean_slab": 0.0, "slab_with_the_adsorbate": 0.0, "of_which_on_the_adsorbate_by_hirshfeld": 0.0}, "vibrations": {"about": "Harmonic and unscaled. The slab is fixed but for atoms bonded to the adsorbate (unless 6.5 or more times as heavy as their partner), so some modes are partly the slab's. The zero-point change is with all of it fixed. The adsorbed list has only modes with over 12% of their kinetic energy on the adsorbate. Modes against the surface are rough, and those under 100 cm⁻¹ aren't listed.", "adsorbed_per_cm": [1161], "change_of_zero_point_energy_on_adsorption_eV": 0.08}, "structure": {"about": "In Å, from the slab's nearest atom, with z along the outward normal.", "cell_ang": [[12.693, 0.0, 0.0], [-6.346, 10.992, 0.0], [0.0, 0.0, 20.0]], "adsorbate": ["O 0.00 0.00 1.47"], "nearest_atoms_of_the_slab": ["S 0.00 0.00 0.00", "S -1.59 2.74 0.11", "S 1.59 2.74 0.11", "S -1.58 -2.75 0.11", "S -3.17 0.00 0.11", "S 1.58 -2.75 0.11", "S 3.17 0.00 0.11", "Mo -1.61 0.93 -1.47", "Mo 0.00 -1.86 -1.47", "Mo 1.61 0.93 -1.47"]}}, "orbital_levels_from_the_vacuum_eV": {"about": "A thin slab's edges differ from a thick crystal's, and may be those of either face. An empty level within 1.2 eV of the vacuum is left out.", "r²SCAN+rVV10": {"clean_slab_over_the_whole_zone": {"highest_filled": -6.16, "lowest_empty": -4.4}, "free_adsorbate": {"highest_filled": -7.89, "lowest_empty": -5.43}, "clean_slab_on_the_mesh": {"highest_filled": -6.19, "lowest_empty": -4.34}, "with_the_adsorbate_on_the_mesh": {"highest_filled": -6.48, "lowest_empty": -4.62, "shares_of_those_on_the_adsorbate": [0.0, 0.0]}}, "HSE06": {"clean_slab_over_the_whole_zone": {"highest_filled": -6.38, "lowest_empty": -4.23}, "free_adsorbate": {"highest_filled": -9.06, "lowest_empty": -4.72}, "clean_slab_on_the_mesh": {"highest_filled": -6.44, "lowest_empty": -4.16}, "with_the_adsorbate_on_the_mesh": {"highest_filled": -6.71, "lowest_empty": -4.47, "shares_of_those_on_the_adsorbate": [0.01, 0.0]}}}, "runs_below": "They are those on the slab with its adsorbate, and any that ran out of memory. The references' had like inputs, and are left out with their warnings. The first steps were stopped after six on purpose, which the DFT code can call a failure.", "run_times": ["relaxations with a learned potential, and not DFT, 2 runs (49 atoms): 1 to 4 s each on one shared H100.", "anneals by molecular dynamics, and relaxations with a learned potential, and not DFT (49 atoms): 21 s on one shared H100.", "search for poses with the learned potential PET-MAD-S 1.6.0 and D3 (49 atoms): 123 s on 16 vCPUs (AMD EPYC).", "r²SCAN+rVV10 first steps from several poses in the DFT code (49 atoms): 115 s on 8 vCPUs (AMD EPYC).", "r²SCAN+rVV10 forces at displaced structures, for vibrations, in the DFT code (49 atoms): 258 s on 8 vCPUs (AMD EPYC).", "r²SCAN+rVV10 single point (49 atoms): 308 s on 8 vCPUs (AMD EPYC).", "rev-vdW-DF2 and RPBE single points (49 atoms): 33 s on 8 vCPUs (AMD EPYC).", "HSE06 single point (49 atoms): 17 s on one H200.", "ωB97M-V single point (49 atoms): 36 s on one H200."]}